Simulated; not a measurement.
{"fragment": "Ni(CH2CHCH2)2", "formula": "NiC6H10", "covered_by": "Ni*, 18 in the cell, or 15.6 a nm²", "face": "NiSi₂(111)", "about": "Part of a network of reactions for the thermal atomic layer deposition of NiSi2 on itself. The slab was cut from the crystal at rev-vdW-DF2's lattice (a = 5.437 Å), and is 10.9 Å thick, with its lowest 50% of atoms held and Si outermost. In rev-vdW-DF2 it had the lowest surface energy of 18 endings of 9 low-index faces that aren't polar, each in its smallest cell, at chemical potentials midway between those of the film's equilibria with its two neighbouring solids. In rev-vdW-DF2's tests of this slab with Cl, CO and an adatom, a finer k-mesh than the energies' moved an energy of adsorption by up to 0.02 eV (2.5%), a wider cell (where the site was the same) by 0.009 eV (1.1%), and more held layers by 0.01 eV (1.2%), where the percentages are of those energies' mean size.", "method": "Plane-wave PAW DFT in our DFT code. rev-vdW-DF2 made the structures and vibrations, from starts that learned potentials proposed, and r²SCAN+rVV10, optB88-vdW and RPBE are single points on those structures. optB88-vdW is close kin to rev-vdW-DF2, so their agreement shows little. RPBE has no dispersion, so it binds large fragments too weakly, to the slab and to each other. A star marks what is adsorbed. Energies are electronic, with no zero-point energy unless they say so. PET-MAD ran with D3 dispersion. The slab is Ni36Si72, with its lowest 54 atoms held, in a cell of 1.15 nm² by 30 Å, with a dipole correction. Its k-mesh is 2×2 shifted for structures and 3×3 shifted for energies, which are extrapolated from a Gaussian smearing of 0.2 eV. Each energy had a search for lower electronic states. rev-vdW-DF2's also tested for a magnet, and the other methods have spin only where it found one. But r²SCAN+rVV10, which favours magnets, was tried with spin on this layer in any case. In a bond or a structure the slab's atoms are marked (s) and the layer's (l), and z is from the slab's highest atom under the layer alone. Atoms count as bonded within 1.22 times the sum of their covalent radii plus 0.1 Å, and hollows of different stacking aren't told apart. Wavenumbers are with the slab held still, so by the reduced mass the stretch of a bond to one of its atoms is too low, by up to about half where that atom is much the lighter. The layer is held still too, so the stretch of a heavy atom's bond to one of its light atoms can be several times too low. The layer serves as the surface. Its atoms stay near their places in the lowest arrangement found in which all touch the slab, and none of the slab's moves by over about 1.8 Å. Each energy is taken against that layer alone. Whatever the equation names is added to the whole layer. Whether such a layer would form, or last at a process's temperature, isn't tested here.", "the_layer_alone_in_rev-vdW-DF2": {"copies_by_their_bonds": {"Ni to 3 Ni and 4 Si": 9, "Ni to 1 Ni and 3 Si": 9}, "contacts_of_bonding_length_between_copies": {"Ni–Ni": 27}, "it_rebuilds_the_face": "It moves atoms of the slab by up to about 1.4 Å."}, "known_errors": ["Against 9 binding energies of H, O and small molecules on Ru, Rh and Ir, derived from measurements, the mean absolute error was 0.33 eV (29% of the mean size) in rev-vdW-DF2, 0.49 (43%) in r²SCAN+rVV10, 0.33 (29%) in optB88-vdW and 0.29 (25%) in RPBE. In rev-vdW-DF2, all of them were too strong. RPBE's error is mostly that of NH₃ and two alkanes, which it binds too weakly or not at all. In rev-vdW-DF2, 7 differences between them of over 0.2 eV (0.61 on average) were 25% off, and 100% had the right sign. So rev-vdW-DF2 missed our pass mark (0.2 eV and 25%, with differences under 50% off and 85% right in sign). Trends between faces are barely tested. No measured case had a halogen, a precursor or a large ligand, or was on Mo or a compound.", "In all 26 whole reactions that were checked against tabulated enthalpies (of metal halides, carbonyls and RuO₄), all four methods put the way from the gaseous precursor to the film too far uphill, by a mean 1.6 to 1.9 eV a molecule (47% to 57% of the mean size). Their spread doesn't show this error, and how it's shared among the steps is unknown.", "That check is of clean faces. Among spectators only two values were checked, water's binding among O on Ru and CO's barrier to burning among O on Rh (with 0.44 of a layer, against the measured 0.5), and the mean absolute error was 0.18 eV (20% of the mean size) in rev-vdW-DF2, 0.33 (37%) in r²SCAN+rVV10, 0.18 (21%) in optB88-vdW and 0.27 (30%) in RPBE. These are too few for a pass.", "A lower arrangement may exist. A fragment that is no step's reactant has seldom had such a start.", "Of 161 random states and tops on covered faces, a search twice as long from another seed found one lower by over 0.1 eV for 29 (18%), by 1.12 eV at most, and only a higher one for 25. It found one for 1 of the 2 that had none.", "In 14 random cases with no spin in the narrower cells, VASP's r²SCAN+rVV10 gave the saddles' heights over their two ends within 0.008 eV of this program's on average (1.0% of their mean size), and 0.04 eV at worst."], "search": "The learned potential PET-MAD relaxed 112 starts, and then 96 changes to the lowest. The starts brought the free molecule down onto the layer, and as that could bond its centre to the surface, 72 more were docked. Another learned potential relaxed the lowest again, with more starts. DFT relaxed 5 of the proposed structures.", "reaction": "Ni(CH2CHCH2)2(g) → Ni(CH2CHCH2)2*", "its_energy_eV": {"covered": {"rev-vdW-DF2": -2.41, "r²SCAN+rVV10": -2.79, "optB88-vdW": -2.32, "RPBE": -0.68, "range": "2.11 eV, 103% of their mean size (0.47 eV without RPBE)", "signs": "agree"}, "clean": {"rev-vdW-DF2": -2.9, "r²SCAN+rVV10": -3.17, "optB88-vdW": -2.99, "RPBE": -1.52}}, "rise_from_the_clean_face_eV": {"rev-vdW-DF2": 0.49, "r²SCAN+rVV10": 0.39, "optB88-vdW": 0.67, "RPBE": 0.84, "range": "0.45 eV, 75% of their mean size (0.28 eV without RPBE)", "signs": "agree"}, "in_rev-vdW-DF2": {"bonded": "Ni to 4 Ni and 1 Si; C to 1 Ni (×5)", "bonded_on_the_clean_face": "Ni to 1 Ni and 2 Si; C to 1 Si (×2)", "bonds_to_the_slab_Å": {"Ni1–Ni(l)": [2.41, 2.43, 2.48, 2.59], "Ni1–Si(s)": [2.61], "C2–Ni(l)": [2.05], "C5–Ni(l)": [2.23], "C10–Ni(l)": [2.03], "C13–Ni(l)": [2.22], "C15–Ni(l)": [2.05]}, "own_bonds_Å": {"C2–C5": 1.41, "Ni1–C7": 1.96, "C5–C7": 1.43, "Ni1–C10": 2.2, "Ni1–H11": 1.77, "C10–H11": 1.14, "C10–C13": 1.48, "C13–C15": 1.4}, "bader_charge_e": -0.27, "bader_charges_e": {"Ni1": 0.27, "C2": -0.14, "C5": -0.08, "C7": -0.14, "C10": -0.23, "C13": -0.07, "C15": -0.14}, "work_function_eV": {"the_layer_alone": 4.96, "with_it": 4.21}, "wavenumbers_cm-1": "58 79 94 102 113 144 149 176 205 275 287 351 390 395 407 451 488 586 663 682 722 836 868 888 906 915 928 948 979 988 1070 1189 1208 1231 1270 1310 1360 1367 1426 1466 1468 2506 2960 2969 3001 3017 3020 3026 3054 3087 3106", "structure_Å": "Ni1 0.00 0.00 1.79; C2 -2.81 -1.66 2.55; H3 -3.38 -0.77 2.85; H4 -3.38 -2.59 2.50; C5 -1.44 -1.74 2.90; H6 -0.96 -2.72 2.83; C7 -0.69 -0.68 3.50; H8 0.18 -0.98 4.09; H9 -1.26 0.16 3.92; C10 1.10 1.79 2.44; H11 1.16 0.74 2.90; H12 0.44 2.38 3.09; C13 2.48 2.32 2.49; H14 2.53 3.41 2.61; C15 3.66 1.60 2.67; H16 3.63 0.52 2.81; H17 4.55 2.11 3.07; Si(s) -1.82 1.02 0.23; Ni(l) -0.04 -0.13 -0.64; Ni(l) 0.20 2.11 0.65; Ni(l) -1.88 -1.25 0.77; Ni(l) 1.93 -1.16 0.51; Ni(l) 3.75 2.08 0.68"}, "notes": ["Ni(CH2CHCH2)2* is bound differently on the clean face (Ni to 1 Ni and 2 Si; C to 1 Si (×2)), so the two faces' values are of unlike states."], "doubts": ["Some of these results are doubtful; see the notes after them."], "notes_on_the_results": {"doubts": ["In rev-vdW-DF2 1 of 5 starts of Ni(CH2CHCH2)2* didn't stay as they were. The lowest of those became Ni(CH2CHCH2)* + CH2CHCH2*, 0.11 eV below the given state, which may be short-lived."]}, "run_times": ["a search for a fragment's layers with the learned potential PET-MAD (135 atoms): 3,081 s on 16 vCPUs (AMD EPYC).", "anneals by molecular dynamics, and relaxations with a learned potential, and not DFT (126 atoms): 50 s on one shared H100.", "relaxations with a learned potential, and not DFT, 2 runs (126 to 143 atoms): 1 to 31 s each on one shared H100.", "rev-vdW-DF2 relaxation of a slab in our DFT code, 8 runs (126 to 143 atoms): 110 to 680 s each on 16 vCPUs (AMD EPYC, Intel Xeon).", "rev-vdW-DF2 single point on a slab in our DFT code, with a search for lower electronic states, 5 runs (126 to 143 atoms): 41 to 1,297 s each on 16 vCPUs (AMD EPYC, Intel Xeon).", "a search for a fragment's poses with the learned potential PET-MAD (143 atoms): 2,317 s on 16 vCPUs (AMD EPYC).", "r²SCAN+rVV10 single point on a slab in our DFT code, with a search for lower electronic states, 2 runs (126 to 143 atoms): 452 to 1,005 s each on 16 vCPUs (Intel Xeon).", "optB88-vdW single point on a slab in our DFT code, with a search for lower electronic states, 2 runs (126 to 143 atoms): 96 to 110 s each on 16 vCPUs (AMD EPYC, Intel Xeon).", "RPBE single point on a slab in our DFT code, with a search for lower electronic states, 2 runs (126 to 143 atoms): 60 to 92 s each on 16 vCPUs (AMD EPYC, Intel Xeon).", "r²SCAN+rVV10 single point on a slab in our DFT code, with a search for lower electronic states, 2 runs (126 to 143 atoms): 427 to 729 s each on 32 vCPUs (AMD EPYC, Intel Xeon).", "rev-vdW-DF2 force constants of an adsorbate by finite differences in our DFT code, 3 runs (143 atoms): 747 to 1,129 s each on 16 vCPUs (AMD EPYC, Intel Xeon)."]}